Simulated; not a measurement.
{"formula": "Si2ON2", "space_group": "Cmc2_1", "property": "relaxed structure and ground state", "method": {"name": "MS2", "program": "VASP 6.6.1", "in_general": "The crystal is relaxed with density functional theory in VASP, a plane-wave PAW code, using MS2, a meta-GGA functional, with spin. DFT starts from a learned potential's guess (PET-MAD or PET-OMat) where that lies near the starting structure, and from the starting structure too where the guess goes far. A few collinear magnetic orders are tried wherever a moment survives, and the relaxation keeps the starting symmetry unless such an order lowers it. All this is at 0 K, for perfectly ordered crystals, without zero-point energy, spin–orbit coupling, a Hubbard U or long-range dispersion forces. VASP gives the energies, forces and stresses, and our own optimiser moves the atoms and the cell, with the stress corrected for the finite cutoff. In our tests, runs on one structure settled in states up to 0.17 eV per atom apart, and volumes were up to 8% too small."}, "values": {"volume_Å3_per_atom": 11.84, "density_g_per_cm3": 2.81, "formation_energy_eV_per_atom": -1.672, "band_gap_eV": 5.49, "least_direct_gap_eV": 5.49, "magnetic_order": "none"}, "structure": {"cell": {"a": 8.884, "b": 5.496, "c": 4.849}, "sites": [["Si", "8b", 0.1764, 0.1512, 0], ["O", "4a", 0, 0.2137, 0.0543], ["N", "8b", 0.2176, 0.1241, 0.6546]], "relaxed_in": "MS2", "starting_structure": "a measured one from the Crystallography Open Database", "before_relaxation": {"space_group": "Cmc2_1", "cell": {"a": 8.872, "b": 5.492, "c": 4.849}, "sites": [["Si", "8b", 0.1768, 0.1511, 0], ["O", "4a", 0, 0.2127, 0.0515], ["N", "8b", 0.219, 0.1229, 0.6548]]}}, "measured": ["Measured at an unlisted temperature: a = 8.872 Å, b = 5.492 Å and c = 4.849 Å (Sjöberg et al., Acta Crystallographica C, 1991; COD 2000185). The relaxed volume is 0.2% larger. In the measured cell, the relaxed fractional coordinates put every atom within 0.02 Å of its measured place."], "notes_on_the_results": {"notes": ["Relaxed Si₂ON₂: space group Cmc2_1, 10 atoms in the primitive cell, 11.84 Å³ per atom, 2.81 g/cm³", "Neighbours: Si has 1 O at 1.63 Å and 3 N (2 at 1.72 and 1 at 1.73 Å) [SiON₃ tetrahedron]. O has 2 Si at 1.63 Å (149° apart). N has 3 Si (2 at 1.72 and 1 at 1.73 Å). The shortest Si–Si distance is 2.94 Å.", "Formation energy: −1.672 eV per atom, from Si (space group Fd-3m), O₂ molecules and N₂ molecules.", "Magnetism: no moments survive from a start with parallel spins.", "Band gap (MS2): 5.49 eV, direct, at Γ."]}, "run_times": {"this_calculation": ["VASP, MS2 single point, 2 runs (10 atoms): 55 s (48 k-points, spin-polarised, light settings) and 59 s (180 k-points) on 4 vCPUs (AMD EPYC).", "The learned potential PET-OMat, finite-difference Hessian to precondition DFT's relaxation (10 atoms): 9 s on 4 vCPUs (AMD EPYC).", "VASP, MS2 relaxation (10 atoms, 48 k-points, 4 steps): 1.8 min on 4 vCPUs (AMD EPYC).", "VASP, MS2 single point with band energies (10 atoms, 96 k-points, bands at 104 k-points): 2.9 min on 4 vCPUs (AMD EPYC).", "Together these used 27 vCPU-minutes."]}}